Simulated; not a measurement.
{"formula": "Ca5Ga2Sb6", "space_group": "Pbam", "property": "surface energy and band edges", "of": {"face": "(1 0 0)", "termination": "Ca (out of CaGa), with Ga (out of CaGa) at 1.89 Å and Sb at 1.99 Å beneath it as cut"}, "method": {"name": "r²SCAN+rVV10 on a slab, with HSE06 for the band edges that are marked so", "program": "dft", "known_error": "In our tests on ten faces, ionisation energies were on average 0.4 eV off in HSE06 and 0.8 in r²SCAN, and up to 1.1 and 1.7 too low (MgO), and seven faces' affinities 0.3 and 0.4 eV off on average, and up to 0.9 and 1.2; the surface energy is untested."}, "notes": ["The band edges given are the crystal's own.", "The surface stress is rough: in our test on one face of a metal, it went from 0.8 to 1.9 N/m with the mesh and the thickness.", "The cut isn't flat, but goes round some atoms.", "The slab is bare and stoichiometric. A learned potential (PET-OMat) chose its cut and starting positions, from which r²SCAN+rVV10 relaxed it, with its middle held. A reconstruction may have been missed.", "The remaining notes are on the crystal's structure and ground state.", "The ground state's band edges weren't searched for again with spin–orbit coupling, so its gap with that may be too wide. The ground state's two gaps alone don't show whether spin–orbit coupling has inverted the bands."], "caution": "Some of these results are doubtful; see the notes after them.", "structure": {"cell": {"a": 12.056, "b": 13.959, "c": 4.439}, "sites": [["Ca", "2a", 0, 0, 0], ["Ca", "4g", 0.0914, 0.2475, 0], ["Ca", "4g", 0.1726, 0.516, 0], ["Ga", "4h", 0.1704, 0.7113, 0.5], ["Sb", "4g", 0.1624, 0.8219, 0], ["Sb", "4h", 0.0242, 0.4002, 0.5], ["Sb", "4h", 0.1553, 0.0922, 0.5]], "relaxed_in": "r²SCAN+rVV10", "starting_structure": "a calculated one from the Materials Project", "slab": {"atoms": 52, "thickness_A": 24.1, "surface_cell": {"a": 4.44, "b": 13.96, "gamma": 90.0}}}, "values": {"surface_energy_J_per_m2": 0.88, "ionisation_energy_eV": 2.5, "electron_affinity_eV": 2.38, "ionisation_energy_hse06_eV": 2.56, "electron_affinity_hse06_eV": 2.19, "work_function_eV": 2.38, "gap_at_face_eV": 0.0, "tensile_surface_stress_averaged_over_directions_N_per_m": 0.1, "outer_atoms_move_out_from_slab_middle_A": {"Ca": -0.43}}, "ground_state": {"method": "r²SCAN+rVV10", "program": "dft", "energy_above_hull_meV_per_atom": 0, "magnetic_order": "none"}, "notes_on_the_results": {"notes": ["The face has states of its own at the Fermi level. Moments or a larger reconstruction could open a gap and lower the energy.", "HSE06 was run on a mesh that is coarse for a slab with no gap, so its band edges are less sure.", "The cut breaks 16.1 Ca–Sb (3.14 to 3.45 Å) and 3.2 Ga–Sb (2.68 Å) bonds per nm², besides 12.9 Ca–Ga (3.52 to 3.66 Å) contacts, for the two new faces together.", "The values leave out spin–orbit coupling, which takes the crystal's gap from 0.11 to 0.07 eV, and can move both band edges. If it inverts the bands, the real face may have states that cross the gap.", "The remaining notes are on the crystal's structure and ground state.", "In r²SCAN+rVV10, a gap as narrow as this crystal's is often half the real one, or less."]}, "run_times": {"this_property": ["The learned potential PET-OMat, first guess at the structure, which DFT may not use (26 atoms): 10 s on 4 vCPUs (AMD EPYC).", "The learned potential PET-OMat, screening and relaxations of candidate slabs, 4 runs (at most 128 atoms): from 95 s (1 face) to 10 min (13 faces) on 16 vCPUs (AMD EPYC), summing to 17 min.", "r²SCAN+rVV10 relaxation in a fixed cell, 12 runs (cell with vacuum): from 29 s (26 atoms, 10 k-points, 6 steps) to 3.3 min (104 atoms, 15 k-points, 5 steps) on 16 vCPUs (AMD EPYC), summing to 20 min.", "r²SCAN+rVV10 single point, 19 runs: from 16 s (26 atoms, 10 k-points, cell with vacuum) to 4.3 min (104 atoms, 35 k-points, cell with vacuum) on 16 vCPUs (AMD EPYC), summing to 27 min.", "HSE06 single point with band energies (26 atoms, 12 k-points, bands at 3 k-points): 34 s on 32 vCPUs (AMD EPYC).", "HSE06 single point with band energies, 2 runs (26 atoms, 12 k-points): 60 s (bands at 6 k-points) and 79 s (bands at 7 k-points) on 32 vCPUs (AMD EPYC).", "r²SCAN+rVV10 single point with band energies, 3 runs: from 12 s (26 atoms, 24 k-points, bands at 1 k-point) to 4.2 min (52 atoms, 52 k-points, bands at 21 k-points, cell with vacuum) on 16 vCPUs (AMD EPYC), summing to 4.6 min.", "HSE06 single point, 4 runs (cell with vacuum): from 89 s (26 atoms, 10 k-points) to 10 min (52 atoms, 10 k-points) on 16 vCPUs (AMD EPYC), summing to 21 min.", "Together these used 25 vCPU-hours.", "These runs were for 4 cuts of its faces together."]}}